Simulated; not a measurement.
{"formula": "Lu2NiMnO6", "space_group": "P2_1/c", "property": "phonon spectrum", "method": {"name": "harmonic phonons by finite displacements in r²SCAN+U", "program": "The DFT code for the forces and phonopy 4.13 for the interpolation, with our own scripts for the force constants and sums", "known_error": "In our tests of r²SCAN on magnetic insulators, mostly with a U, the highest optical frequency at Γ, without any longitudinal shift, was typically 1% from the measured one and at worst 35% (17 crystals), and the entropy, which lacks the spins' part, up to 22% too low (4)."}, "notes": ["The force constants are from frozen waves at 8 distinct wavevectors, on a superlattice that is at least 10 Å across.", "The LO–TO splitting is from Born charges and ε∞ found by perturbation theory with PBEsol+U, on the crystal as relaxed in PBEsol+U, with a U of 3.9 eV on Mn and 6.2 eV on Ni, so the longitudinal modes and the highest frequency are less sure than the rest.", "The optical frequencies at Γ are without the shift of the longitudinal modes.", "The sums over the modes are given whether or not the crystal survives to each temperature, and leave out anharmonicity, thermal expansion and the spins' part.", "An instability between the calculated wavevectors could be missed, as could a weak one to a uniform strain.", "The Debye temperature is that of a Debye spectrum with the same mean frequency, and can lie far from the usual one, which rests on the sound waves.", "The dispersion's lines are in the reciprocal axes of the conventional cell, and run from Γ up to the wave that doubles the primitive cell. A point with * is interpolated, which is least sure for the lowest branches, and can make a real mode imaginary. At ζ = 0 the longitudinal modes have their shift for that direction.", "Wavevectors q are in the reciprocal axes of the conventional cell.", "The remaining notes are on the crystal's structure and ground state.", "In our tests on oxides, the gap in r²SCAN with a U missed measured ones by 0.5 eV on average, and was about as often too wide as too narrow.", "r²SCAN+U can choose the wrong magnetic order, or give one to a crystal that really has none."], "structure": {"cell": {"a": 5.146, "b": 5.508, "c": 8.991, "beta": 124.28}, "sites": [["Lu", "4e", 0.2266, 0.075, 0.7485], ["Ni", "2a", 0, 0, 0], ["Mn", "2d", 0.5, 0, 0.5], ["O", "4e", 0.1429, 0.1843, 0.4443], ["O", "4e", 0.26, 0.7053, 0.4381], ["O", "4e", 0.3763, 0.0422, 0.2585]], "relaxed_in": "r²SCAN+U (U = 2.4 eV on Ni and 1.7 eV on Mn)", "starting_structure": "a calculated one from the Open Quantum Materials Database"}, "values": {"has_imaginary_modes": false, "highest_frequency_cm-1": 673, "optical_frequencies_at_gamma_cm-1": [77, 103, 108, 112, 121, 129, 134, 134, 163, 164, 173, 176, 184, 197, 216, 260, 263, 273, 274, 283, 284, 295, 305, 312, 321, 336, 354, 357, 357, 375, 392, 415, 419, 427, 440, 440, 455, 471, 478, 497, 498, 502, 510, 524, 528, 537, 541, 552, 556, 567, 567, 569, 583, 601, 606, 640, 647], "highest_longitudinal_frequency_at_gamma_cm-1": 662, "frequencies_at_zone_boundary_cm-1": {"q = (0, 0, 1/2)": [63, 63, 75, 75, 96, 96, 109, 109, 130, 130, 144, 144, 173, 173, 190, 190, 222, 222, 259, 259, 269, 269, 280, 280, 298, 298, 312, 312, 350, 350, 359, 359, 392, 392, 412, 412, 431, 431, 456, 456, 489, 489, 500, 500, 520, 520, 527, 527, 544, 544, 550, 550, 562, 562, 576, 576, 648, 648, 655, 655], "q = (0, 1/2, 1/2)": [77, 77, 79, 79, 97, 97, 108, 108, 130, 130, 138, 138, 212, 212, 215, 215, 231, 231, 243, 243, 251, 251, 257, 257, 274, 274, 325, 325, 336, 336, 362, 362, 385, 385, 423, 423, 450, 450, 453, 453, 484, 484, 495, 495, 516, 516, 536, 536, 544, 544, 549, 549, 563, 563, 568, 568, 653, 653, 673, 673], "q = (1/2, 0, 1/2)": [81, 81, 91, 91, 97, 97, 103, 103, 118, 118, 143, 143, 178, 178, 220, 220, 224, 224, 241, 241, 257, 257, 269, 269, 292, 292, 315, 315, 333, 333, 374, 374, 390, 390, 408, 408, 437, 437, 468, 468, 474, 474, 496, 496, 502, 502, 518, 518, 537, 537, 554, 554, 586, 586, 587, 587, 653, 653, 657, 657], "q = (1/2, 1/2, 0)": [82, 82, 88, 88, 95, 95, 99, 99, 136, 136, 138, 138, 204, 204, 205, 205, 227, 227, 243, 243, 247, 247, 265, 265, 290, 290, 299, 299, 346, 346, 375, 375, 394, 394, 416, 416, 446, 446, 455, 455, 469, 469, 494, 494, 509, 509, 517, 517, 542, 542, 557, 557, 583, 583, 592, 592, 636, 636, 652, 652], "q = (0, 1/2, 0)": [82, 82, 88, 88, 105, 105, 114, 114, 125, 125, 135, 135, 167, 167, 226, 226, 228, 228, 235, 235, 254, 254, 263, 263, 297, 297, 329, 329, 332, 332, 350, 350, 398, 398, 414, 414, 445, 445, 460, 460, 482, 482, 494, 494, 516, 516, 529, 529, 546, 546, 553, 553, 569, 569, 587, 587, 647, 647, 656, 656], "q = (1/2, 1/2, 1/2)": [83, 83, 89, 89, 92, 92, 102, 102, 123, 123, 164, 164, 177, 177, 201, 201, 217, 217, 232, 232, 267, 267, 282, 282, 283, 283, 309, 309, 343, 343, 361, 361, 404, 404, 427, 427, 431, 431, 462, 462, 467, 467, 494, 494, 508, 508, 512, 512, 559, 559, 560, 560, 570, 570, 612, 612, 613, 613, 645, 645], "q = (1/2, 0, 0)": [89, 89, 89, 93, 103, 104, 104, 107, 111, 115, 121, 130, 211, 212, 220, 225, 227, 227, 229, 235, 248, 253, 268, 268, 275, 277, 306, 323, 332, 355, 375, 378, 379, 382, 404, 407, 443, 449, 452, 463, 485, 486, 486, 500, 502, 514, 519, 527, 531, 540, 550, 554, 555, 571, 593, 600, 656, 656, 659, 673]}, "dispersion_cm-1": {"(ζ, 0, 0)": {"ζ = 0": [0, 0, 0, 77, 103, 108, 112, 121, 129, 134, 135, 163, 166, 173, 184, 197, 197, 216, 260, 263, 273, 280, 284, 295, 305, 312, 314, 321, 336, 354, 357, 357, 375, 392, 415, 419, 427, 440, 440, 463, 478, 497, 498, 502, 510, 524, 527, 528, 541, 545, 553, 556, 567, 567, 569, 601, 606, 640, 647, 659], "ζ = 1/4*": [62, 64, 85, 97, 98, 102, 103, 115, 120, 121, 131, 149, 184, 189, 194, 201, 207, 219, 240, 257, 266, 268, 278, 285, 291, 296, 308, 320, 339, 348, 369, 377, 380, 388, 405, 411, 432, 438, 456, 462, 478, 488, 496, 505, 505, 519, 520, 528, 531, 548, 550, 553, 561, 573, 579, 599, 638, 647, 653, 667], "ζ = 1/2": [89, 89, 89, 93, 103, 104, 104, 107, 111, 115, 121, 130, 211, 212, 220, 225, 227, 227, 229, 235, 248, 253, 268, 268, 275, 277, 306, 323, 332, 355, 375, 378, 379, 382, 404, 407, 443, 449, 452, 463, 485, 486, 486, 500, 502, 514, 519, 527, 531, 540, 550, 554, 555, 571, 593, 600, 656, 656, 659, 673]}, "(0, ζ, 0)": {"ζ = 0": [0, 0, 0, 77, 103, 108, 113, 121, 129, 134, 135, 163, 164, 173, 176, 184, 201, 220, 260, 263, 274, 282, 283, 284, 295, 312, 321, 329, 336, 354, 357, 357, 375, 392, 419, 425, 427, 440, 455, 457, 471, 478, 497, 498, 508, 524, 528, 537, 540, 541, 552, 567, 567, 568, 583, 599, 606, 640, 647, 662], "ζ = 1/4*": [49, 53, 80, 86, 104, 104, 112, 117, 121, 130, 131, 152, 163, 178, 193, 205, 207, 215, 253, 255, 263, 268, 281, 281, 293, 304, 323, 328, 333, 345, 352, 356, 387, 399, 408, 420, 438, 445, 455, 460, 471, 488, 495, 498, 508, 520, 526, 532, 540, 550, 551, 563, 567, 572, 577, 596, 627, 644, 649, 663], "ζ = 1/2": [82, 82, 88, 88, 105, 105, 114, 114, 125, 125, 135, 135, 167, 167, 226, 226, 228, 228, 235, 235, 254, 254, 263, 263, 297, 297, 329, 329, 332, 332, 350, 350, 398, 398, 414, 414, 445, 445, 460, 460, 482, 482, 494, 494, 516, 516, 529, 529, 546, 546, 553, 553, 569, 569, 587, 587, 647, 647, 656, 656]}, "(0, 0, ζ)": {"ζ = 0": [0, 0, 0, 77, 103, 108, 112, 121, 129, 134, 135, 163, 173, 176, 184, 195, 197, 216, 260, 263, 273, 274, 284, 294, 305, 312, 316, 321, 336, 354, 357, 358, 375, 392, 415, 422, 427, 440, 440, 471, 478, 497, 498, 502, 503, 510, 524, 528, 538, 541, 552, 556, 567, 569, 580, 601, 606, 640, 647, 658], "ζ = 1/4*": [34, 40, 62, 79, 99, 100, 106, 116, 129, 135, 136, 156, 174, 175, 185, 196, 205, 223, 259, 265, 268, 270, 278, 293, 300, 306, 312, 315, 348, 351, 356, 360, 382, 393, 414, 415, 427, 437, 445, 466, 483, 494, 495, 504, 512, 518, 527, 528, 533, 545, 554, 554, 559, 570, 578, 581, 633, 644, 648, 660], "ζ = 1/2": [63, 63, 75, 75, 96, 96, 109, 109, 130, 130, 144, 144, 173, 173, 190, 190, 222, 222, 259, 259, 269, 269, 280, 280, 298, 298, 312, 312, 350, 350, 359, 359, 392, 392, 412, 412, 431, 431, 456, 456, 489, 489, 500, 500, 520, 520, 527, 527, 544, 544, 550, 550, 562, 562, 576, 576, 648, 648, 655, 655]}}, "density_of_states": {"bin_width_cm-1": 40, "percent_of_modes": [0, 3, 11, 6, 4, 7, 9, 6, 6, 5, 5, 7, 9, 9, 7, 1, 6]}, "mean_frequency_cm-1": 353, "mean_frequency_by_element_cm-1": {"Lu": 130, "Ni": 241, "Mn": 355, "O": 447}, "debye_temperature_of_the_mean_frequency_K": 678, "widest_gap_cm-1": 0, "zero_point_energy_meV_per_atom": 65.7, "vibrational_free_energy_meV_per_atom": {"50 K": 66, "100 K": 64, "200 K": 55, "298 K": 39, "600 K": -47, "1000 K": -216}, "vibrational_entropy_J_per_K_mol_atoms": {"50 K": 1.3, "100 K": 4.7, "200 K": 12.3, "298 K": 19.2, "600 K": 34.2, "1000 K": 46.4}, "isochoric_heat_capacity_J_per_K_mol_atoms": {"50 K": 2.9, "100 K": 7.4, "200 K": 15.0, "298 K": 19.2, "600 K": 23.2, "1000 K": 24.3}, "isochoric_specific_heat_at_298_K_J_per_g_K": 0.342, "mean_on_site_force_constant_N_per_m": {"Lu": 230, "Ni": 224, "Mn": 473, "O": 205}, "rms_displacement_along_one_axis_at_298_K_Å": {"Lu": 0.064, "Ni": 0.06, "Mn": 0.053, "O": 0.072}, "rms_displacement_along_one_axis_at_0_K_Å": {"Lu": 0.03, "Ni": 0.037, "Mn": 0.033, "O": 0.053}, "rms_displacement_by_axis_at_298_K_Å": {"Lu": {"a": 0.065, "b": 0.058, "c": 0.068}, "Ni": {"a": 0.061, "b": 0.06, "c": 0.059}, "Mn": {"a": 0.054, "b": 0.052, "c": 0.053}, "O": {"a": 0.072, "b": 0.07, "c": 0.074}}}, "ground_state": {"method": "r²SCAN+U", "program": "dft", "energy_above_hull_meV_per_atom": 0, "magnetic_order": "ferromagnetic"}, "notes_on_the_results": {"notes": ["The zone's boundary is listed only where a wave doubles the cell. The softest mode there has 72% of its kinetic energy on Lu and 14% on O, and moves the atoms mostly along a. Lu moves furthest.", "The spectrum has no gap wider than 6 cm⁻¹.", "The forces are those of its calculated ferromagnetic order at 0 K."]}, "run_times": {"this_property": ["r²SCAN+U single point, 145 runs (spin-polarised): from 22 s (20 atoms, 128 k-points) to 2.8 min (40 atoms, 64 k-points) on 16 vCPUs, summing to 3.2 h.", "PBEsol+U single point, 2 runs (20 atoms, spin-polarised): 21 s (54 k-points) and 60 s (200 k-points) on 4 vCPUs (Intel Xeon).", "PBEsol+U relaxation (20 atoms, 54 k-points, spin-polarised, 5 steps): 36 s on 4 vCPUs (Intel Xeon 6975P-C).", "PBEsol+U single point with band energies, 2 runs (20 atoms, 200 k-points, spin-polarised): 29 s (bands at 47 k-points) and 34 s (bands at 105 k-points) on 16 vCPUs (AMD EPYC).", "PBEsol+U single point with band energies (20 atoms, 200 k-points, bands at 30 k-points, spin-polarised): 54 s on 4 vCPUs (Intel Xeon 6975P-C).", "PBEsol+U DFPT permittivity and Born charges with their ground state (20 atoms, 72 k-points, 384-point k-mesh for the field's response in a reduced basis, spin-polarised): 7.5 min on 16 vCPUs (AMD EPYC).", "phonopy, phonon spectrum and thermal properties from given force constants (20 atoms): 7 s on 4 vCPUs (AMD EPYC).", "phonopy, phonon density of states from given force constants (20 atoms): 3 s on 4 vCPUs (AMD EPYC).", "phonopy, phonon dispersion from given force constants (20 atoms): 2 s on 4 vCPUs (AMD EPYC).", "Together these used 53 vCPU-hours."]}}